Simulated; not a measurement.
{"formula": "GaAl3N4", "space_group": "P-43m", "property": "Seebeck coefficient against doping and temperature", "of": {"carriers": "electrons"}, "method": {"name": "Boltzmann equation at a constant relaxation time, on HSE06's bands with spin–orbit coupling, as our own script fitted them to its levels and r²SCAN's", "program": "The DFT code and BoltzTraP2 26.3.1"}, "notes": ["BoltzTraP2 interpolated the bands from 224 k-points that symmetry leaves distinct, and misses further points near the edges by about 1 meV.", "Each mass is that of one parabolic band with as many electrons and the same conductivity or Seebeck coefficient.", "While one sign of carrier conducts, the coefficient depends on how the relaxation time changes with energy, and not on its length. The second set of values has scattering in proportion to the density of states, which in doped crystals missed measurements by more, nearly always falling short, and sometimes had the wrong sign.", "The highest power factor is sought among the dopings of 10¹⁷ to 10²¹ per cm³ that give the coefficient the carriers' own sign, and leave the Fermi level within 0.5 eV of the gap.", "Doping only moves the Fermi level in the static crystal's bands, which is crude at 10²¹ per cm³. Phonon drag and polarons are left out, and whether the crystal can be so doped or so heated isn't calculated.", "The remaining notes are on the crystal's structure and ground state.", "The gap in r²SCAN is typically 20 to 30% too narrow, by our tests."], "caution": "Some of these results are doubtful; see the notes after them.", "values": {"net_doping_per_cm3": [1e+18, 1e+19, 1e+20, 1e+21], "seebeck_coefficient_microvolt_per_K": {"300 K": [-478, -282, -110, -28], "600 K": [-566, -369, -181, -56], "900 K": [-620, -422, -230, -81]}, "seebeck_coefficient_with_scattering_by_density_of_states_microvolt_per_K": {"300 K": [-421, -234, -81, -16], "600 K": [-518, -322, -141, -32], "900 K": [-570, -373, -184, -49]}, "conductivity_over_relaxation_time_1e18_per_ohm_m_s": {"300 K": [0.068, 0.68, 6.9, 68], "600 K": [0.069, 0.69, 6.9, 67], "900 K": [0.069, 0.69, 6.9, 67]}, "fermi_level_above_the_conduction_band_bottom_eV": {"300 K": [-0.07, -0.01, 0.09, 0.41], "600 K": [-0.2, -0.08, 0.06, 0.4], "900 K": [-0.36, -0.17, 0.03, 0.39]}, "conductivity_mass_in_electron_masses": {"300 K": [0.42, 0.41, 0.41, 0.42], "600 K": [0.41, 0.41, 0.41, 0.42], "900 K": [0.41, 0.41, 0.41, 0.42]}, "seebeck_mass_in_electron_masses": {"300 K": [0.89, 0.88, 0.87, 0.94], "600 K": [0.88, 0.88, 0.88, 0.94], "900 K": [0.89, 0.89, 0.89, 0.94]}, "highest_power_factor_over_relaxation_time_1e10_W_per_m_K2_s": {"300 K": 8.5, "600 K": 24, "900 K": 47}, "doping_at_that_power_factor_per_cm3": {"300 K": 7e+19, "600 K": 3e+20, "900 K": 5e+20}, "seebeck_coefficient_at_that_power_factor_microvolt_per_K": {"300 K": -134, "600 K": -119, "900 K": -120}, "gap_of_these_bands_eV": 4.61}, "structure": {"cell": {"a": 4.401}, "sites": [["Ga", "1a", 0, 0, 0], ["Al", "3c", 0, 0.5, 0.5], ["N", "4e", 0.2555, 0.2555, 0.2555]], "relaxed_in": "r²SCAN", "starting_structure": "a calculated one from the Open Quantum Materials Database"}, "ground_state": {"method": "r²SCAN", "program": "dft", "energy_above_hull_meV_per_atom": 20, "magnetic_order": "none"}, "notes_on_the_results": {"notes": ["The bands are r²SCAN's, corrected by a fit to HSE06's own levels at 56 k-points. Near the edges the fit misses a point that is left out of it by about 1 meV, on average.", "The bands have a gap of 4.61 eV, against a gap of 3.99 eV in r²SCAN with spin–orbit coupling.", "Within 0.3 eV of their bottom, the conduction bands have minima at Γ (one valley, shared by 3 bands) and at Γ (one valley, 0.23 eV higher).", "The remaining notes are on the crystal's structure and ground state.", "Another structure of this formula, one from Alexandria in space group Pmn2_1, lies 18 meV per atom below the crystal."], "on_the_method": {"known_error": "In our only tests with gaps over 1 eV in r²SCAN, on three oxides and TiCoSb, whose gaps reach 2.2 eV, it fell short of all 14 measured coefficients, typically by a third."}}, "run_times": {"this_property": ["r²SCAN+SOC single point with band energies, 3 runs (8 atoms, 5×5×5 k-mesh): from 8 s (bands at 2 k-points) to 15 s (bands at 28 k-points) on 4 vCPUs (AMD EPYC), summing to 33 s.", "r²SCAN+SOC single point with band energies, 2 runs (8 atoms, 5×5×5 k-mesh): 13 s (bands at 93 k-points) and 17 s (bands at 125 k-points) on 16 vCPUs (AMD EPYC).", "Gaussian-process model of a hybrid's correction to the bands, 3 runs: 1 s each on 4 vCPUs (AMD EPYC), summing to 3 s.", "HSE06+SOC single point with band energies, 2 runs (8 atoms, 54 k-points, light settings): 40 s (bands at 28 k-points) and 48 s (bands at 20 k-points) on 16 vCPUs (AMD EPYC).", "BoltzTraP2, band interpolation and Boltzmann transport (8 atoms, 24 bands, 224 irreducible k-points): 9 s on 4 vCPUs (AMD EPYC).", "BoltzTraP2, band interpolation and search for valleys (8 atoms, 24 bands, 224 irreducible k-points): 3 s on 4 vCPUs (AMD EPYC).", "Together these used 35 vCPU-minutes."]}}